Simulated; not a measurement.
{"formula": "PbWO4", "space_group": "I4_1/a", "property": "elastic stiffness", "method": {"name": "r²SCAN, from the stresses under strains of about 1% with the atoms relaxed, at 0 K", "program": "dft", "known_error": "In our tests of r²SCAN on semiconductors and insulators without moments, the bulk modulus was typically 6% from the measured one (167 crystals), and the shear modulus 4%, mostly too high (57)."}, "notes": ["The constants are the independent ones, in Voigt's notation, with x along a and y in the plane of a and b.", "The first three moduli are a polycrystal's, as Hill's means of Reuss's and Voigt's bounds, and they give the sound speeds and the Debye temperature. The hydrostatic bulk modulus is a single crystal's, in the limit of zero pressure. The minimum conductivity is Cahill's estimate of what vibrations alone would carry in the same solid fully disordered, at high temperature, and isn't the crystal's.", "An elastically stable crystal can still have unstable vibrations.", "The values leave out spin–orbit coupling.", "The remaining notes are on the crystal's structure and ground state.", "In a wide-gap oxide of Ti, V, Nb, Ta, Mo or W, the gap in r²SCAN is typically 0 to 15% below the measured edge of absorption, by our tests.", "With spin–orbit coupling a gap in r²SCAN is usually too narrow, so it needn't be nearer the real one than the gap without."], "values": {"bulk_modulus_GPa": 76.1, "shear_modulus_GPa": 26.5, "young_modulus_GPa": 71.1, "poisson_ratio": 0.34, "elastically_stable": true, "elastic_constants_GPa": {"C11": 115, "C12": 71.5, "C13": 54.7, "C33": 99.7, "C44": 25.6, "C66": 40.8, "C16": -13.2}, "density_g_per_cm3": 8.36, "hydrostatic_bulk_modulus_GPa": 75.5, "bulk_modulus_bounds_GPa": [75.5, 76.8], "shear_modulus_bounds_GPa": [24.6, 28.3], "universal_anisotropy_index": 0.77, "bulk_over_shear_modulus": 2.88, "young_moduli_along_x_y_z_GPa": [54.5, 54.5, 67.6], "linear_compressibilities_along_x_y_z_per_TPa": [3.57, 3.57, 6.11], "longitudinal_sound_speed_km_per_s": 3.65, "transverse_sound_speed_km_per_s": 1.78, "mean_sound_speed_km_per_s": 2.0, "debye_temperature_K": 241, "minimum_lattice_thermal_conductivity_W_per_m_K": 0.66}, "measured": ["The measured bulk modulus is 64 GPa, on a single crystal (quoted by Errandonea et al., arXiv:cond-mat/0504133, 2005).", "Crystals usually soften as they warm, so a modulus that is measured at room temperature tends to lie below the true one at 0 K.", "Measured: bulk modulus 64 GPa (scheelite type, 298 K, K' fixed at 4).", "Measured: bulk modulus 64 GPa (scheelite type, high-pressure unit-cell compression).", "Measured: density 8.46 g/cm³ (given as specific gravity).", "Measured: density 8.2 g/cm³ (single crystal).", "Measured: density 8.4 g/cm³ (stolzite, calculated from X-ray cell)."], "structure": {"origin_choice": 2, "cell": {"a": 5.481, "c": 12.03}, "sites": [["Pb", "4a", 0, 0.25, 0.125], ["W", "4b", 0, 0.25, 0.625], ["O", "16f", 0.1412, 0.0182, 0.7073]], "relaxed_in": "r²SCAN", "starting_structure": "a measured one from the Crystallography Open Database"}, "ground_state": {"method": "r²SCAN", "program": "dft", "energy_above_hull_meV_per_atom": 0, "magnetic_order": "none"}, "run_times": {"this_property": ["r²SCAN relaxation in a fixed cell for the elastic constants, 5 runs (12 atoms, 128 k-points): from 8 s (1 step) to 45 s (6 steps) on 4 vCPUs, summing to 2.5 min."]}}